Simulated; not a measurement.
{"formula": "Sr2InGeSe5", "space_group": "Cmc2_1", "property": "plasma frequency and Fermi velocity", "method": {"name": "r²SCAN+rVV10", "program": "The DFT code and BoltzTraP2 26.3.1", "known_error": "In our tests on 28 metals, its plasma frequencies missed the measured ones by 13% in the median and were mostly too high, most of all in the magnets Fe and FeSn, at 1.7 and 2.6 times the measured."}, "notes": ["BoltzTraP2 interpolated the bands from 220 irreducible k-points. The sums over the Fermi surface are at 300 K, without spin–orbit coupling. The plasma frequency is Drude's, unscreened. All electrons are taken to have one mean free path λ, which isn't calculated. Correlations that make electrons heavier are left out."], "caution": "Some of these results are doubtful; see the notes after them.", "structure": {"cell": {"a": 4.311, "b": 18.136, "c": 12.173}, "sites": [["Sr", "4a", 0, 0.1175, 0], ["Sr", "4a", 0, 0.1217, 0.3676], ["In", "4a", 0, 0.214, 0.6555], ["Ge", "4a", 0, 0.4366, 0.2402], ["Se", "4a", 0, 0.0468, 0.6479], ["Se", "4a", 0, 0.2912, 0.0111], ["Se", "4a", 0, 0.3112, 0.3133], ["Se", "4a", 0, 0.3577, 0.681], ["Se", "4a", 0, 0.4986, 0.4125]], "relaxed_in": "r²SCAN+rVV10", "starting_structure": "a calculated one from the Alexandria database"}, "values": {"plasma_frequency_eV": 2.17, "rms_fermi_velocity_1e5_m_per_s": 7.89, "resistivity_times_mean_free_path_1e-16_ohm_m2": 86.1, "lowest_plasma_frequency_eV": 0.63, "highest_plasma_frequency_eV": 3.62, "resistivity_times_mean_free_path_along_best_axis_1e-16_ohm_m2": 32.5, "resistivity_times_mean_free_path_along_worst_axis_1e-16_ohm_m2": 600}, "ground_state": {"method": "r²SCAN+rVV10", "program": "dft", "energy_above_hull_meV_per_atom": 46, "magnetic_order": "none"}, "notes_on_the_results": {"notes": ["The plasma frequency is 3.62 eV along a, 0.78 along b and 0.63 along c, with a root mean square of 2.17. On their own k-mesh, these sums have 0.076 states per eV and atom at the Fermi level.", "The resistivity times λ is 32.5 × 10⁻¹⁶ Ω m² along a, 413 along b and 600 along c, with a harmonic mean of 86.1.", "Its free electrons move almost only along one direction. Such a metal often opens a gap by a Peierls distortion, which needs a larger cell or less symmetry than the relaxation allows."]}, "run_times": {"this_property": ["r²SCAN+rVV10 single point with band energies, 5 runs (18 atoms, 120 k-points): from 29 s (bands at 48 k-points) to 2.4 min (bands at 320 k-points) on 16 vCPUs (AMD EPYC), summing to 7.5 min.", "BoltzTraP2, band interpolation and Boltzmann transport, 3 runs (18 atoms, 4 bands): from 2 s (48 irreducible k-points) to 3 s (96 irreducible k-points) on 4 vCPUs (AMD EPYC), summing to 7 s.", "Together these used 2.0 vCPU-hours."]}}